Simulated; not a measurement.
{"title": "Diffusion of Pd through Zr, by vacancies", "series": ["Guests in Zr, on the host's site", "Pd in elemental metals, on the host's site"], "method": "Plane-wave PAW DFT in our DFT code, in a neutral periodic cell of the ideal crystal, of fixed size, at 0 K, with no zero-point energy or spin–orbit coupling. The learned potential PET-MAD-S 1.6 proposed starting structures, and gives none of the values. r²SCAN relaxed them with quicker settings: a 2×2×2 k-mesh, a smearing of 0.2 eV, coarser grids, larger cores for a host's late metals, and plane waves that fade out around 390 eV. r²SCAN's energies are single points at those structures, on a 5×5×4 mesh (interpolated from a coarser one) with that cutoff at 390 eV and a search for lower electronic and magnetic states, and are extrapolated from a smearing of 0.1 eV to none. PBEsol, RPBE and optB86b-vdW gave single points on the coarse mesh, with spin only where r²SCAN has moments and with those structures stretched to each one's own lattice, and take r²SCAN's correction for the mesh.", "search": "The potential found 9 forms and tried 65 paths between them. r²SCAN then made 10 relaxations, screened the saddles that could matter by single points, and made 5 climbing-image elastic bands, from bent starts. No saddle's vibrations were calculated. The search allows one vacancy, within 5.8 Å of the guest, and at most one host atom on a wrong site, so it leaves out clusters of vacancies. This is diffusion through the perfect lattice, while in a real film grain boundaries are often much faster.", "definitions": "The migration barrier is the highest saddle of the lowest path found on which the guest can travel without end, over the defect's lowest form. The pair has to travel as a whole, so the vacancy must also get round the guest, or leave it and come back. A binding energy is positive where the two attract. The activation energies are the highest saddle over the lone guest on its site, with and without the cost of making the vacancy, and hold at low temperature while few guests are paired. But where a vacancy costs less than the binding energy, most guests on these sites are paired in equilibrium, so the one with equilibrium vacancies counts from the pair, and equals the migration barrier. Clusters aren't allowed for. A guest that prefers another sort of site has to pay that difference too. A removed host atom joins the host. A relaxation volume is by how much the defect would swell the crystal at a fixed shape (which the bulk modulus also assumes), and directions are on the conventional cell's three axes.", "known_errors": "Against measurements, the main method's activation energies were 7% off on average (0.23 eV, and at worst 32% too low, for Pt in Pt) for self-diffusion in 9 metals, and 6% off on average (0.22 eV, and at worst 17% too high, for Al in Zr) for 14 solutes in Ni, W, Ti and Zr. Differences between guests in one host were off by 0.28 eV, which is 74% of their mean size, and 10 of the 11 over 0.3 eV had the right sign. That misses our mark for the differences. The barrier wasn't checked apart from the other terms. In tests, a final mesh 1.6 times as dense moved 9 barriers by 0.01 eV on average (0.4% of their size, and 0.03 eV at most), and 21 vacancies' formation energies by 0.03 eV on average (1.4% of their size, and 0.13 eV at most). Cells of twice the size moved 14 barriers by 0.09 eV on average (3.0% of their size, and 0.39 eV at most), and 12 vacancies' formation energies by 0.07 eV on average (2.3% of their size, and 0.29 eV at most). VASP in our DFT code's place moved 7 barriers by 0.01 eV on average (0.3% of their size, and 0.02 eV at most), and 4 vacancies' formation energies by 0.01 eV on average (0.3% of their size, and 0.02 eV at most). The search can miss a lower path or form. Of 53 routes that a test searched again, twice as hard and with other potentials, 4 ended with a saddle or a resting form over 0.1 eV lower, and 2 with one that much higher, by up to 23% of the barrier. Binding energies are less sure in proportion. The denser mesh moved 7 of them by 0.03 eV on average (9% of their size, and 0.06 eV at most), and the larger cells moved 10 by 0.04 eV (10%, and 0.14 eV at most).", "host": {"name": "Zr", "structure": "hexagonal close-packed", "space_group": "P6_3/mmc (194)", "r²SCAN lattice constants, Å": [3.245, 3.245, 5.155], "r²SCAN bulk modulus, GPa": 95, "supercell": "96 sites, at least 12.98 Å from their images"}, "values": {"migration barrier, eV": {"r²SCAN": 0.86, "PBEsol": 0.87, "RPBE": 0.72, "optB86b-vdW": 0.83}, "vacancy's formation energy, eV": {"r²SCAN": 2.29, "PBEsol": 2.18, "RPBE": 2.05, "optB86b-vdW": 2.17}, "activation energy with equilibrium vacancies, eV": {"r²SCAN": 3.01, "PBEsol": 2.93, "RPBE": 2.67, "optB86b-vdW": 2.88}, "binding energy of the lowest pair, eV": {"r²SCAN": 0.14, "PBEsol": 0.12, "RPBE": 0.1, "optB86b-vdW": 0.12}, "activation energy at a fixed concentration of vacancies, eV": {"r²SCAN": 0.72, "PBEsol": 0.75, "RPBE": 0.61, "optB86b-vdW": 0.71}, "r²SCAN binding energy of a pair 5.59 Å apart, partly with the quicker settings, eV": -0.07, "the path's highest hop that moves the guest": {"in which": "the guest moves 3.43 Å", "its top over the lowest pair, eV": {"r²SCAN": 0.86, "PBEsol": 0.88, "RPBE": 0.72, "optB86b-vdW": 0.83}}, "directions": "That barrier is for travel within the (0 0 1) plane or any equivalent. A vacancy that goes further than 5.8 Å from the guest wasn't tried, and might open more directions at that barrier.", "migration barrier in all three dimensions (an upper bound), eV": {"r²SCAN": 0.88, "PBEsol": 0.87, "RPBE": 0.74, "optB86b-vdW": 0.83}, "agreement": "r²SCAN, PBEsol, RPBE and optB86b-vdW put the migration barrier from 0.72 to 0.87 eV, a spread of 17% of r²SCAN's value."}, "rates": {"about": "Each is log₁₀ of a rate in s⁻¹, as ν exp(−E/kT) with that functional's energy. ν is 1.8 THz, the frequency in a sine-shaped well of the limiting hop's r²SCAN height, length and mass. That leaves out the entropy and the number of equivalent hops, which can add two or more decades, and an error of 0.1 eV is 0.75 decades at 400 °C.", "one pair's passages over the highest saddle": {"100 °C": {"r²SCAN": 0.6, "PBEsol": 0.5, "RPBE": 2.5, "optB86b-vdW": 1.1}, "400 °C": {"r²SCAN": 5.8, "PBEsol": 5.7, "RPBE": 6.9, "optB86b-vdW": 6.1}, "800 °C": {"r²SCAN": 8.2, "PBEsol": 8.2, "RPBE": 8.9, "optB86b-vdW": 8.4}}, "one guest atom's, with equilibrium vacancies": {"100 °C": {"r²SCAN": -28.5, "PBEsol": -27.3, "RPBE": -23.8, "optB86b-vdW": -26.6}, "400 °C": {"r²SCAN": -10.3, "PBEsol": -9.7, "RPBE": -7.7, "optB86b-vdW": -9.3}, "800 °C": {"r²SCAN": -1.9, "PBEsol": -1.5, "RPBE": -0.3, "optB86b-vdW": -1.3}}}, "the lowest form, in r²SCAN": {"form": "The guest is on a site of Zr, 0.07 Å from its centre. Empty site: Zr (3.2 Å from the guest).", "guest's nearest atoms' distances, Å": {"Zr": [3.01, 3.02, 3.06, 3.06, 3.12, 3.14, 3.14, 3.17, 3.17, 3.28, 3.28]}, "guest's moment, μB": 0.01, "relaxation volume, Å³": -22.4, "atoms around the guest (x y z from it, Å)": "Zr 0.21 1.70 2.48; Zr -1.37 -1.03 2.48; Zr -1.53 -0.94 -2.47; Zr 0.05 1.80 -2.48; Zr 1.66 -0.96 -2.46; Zr 1.52 -2.74 0.12; Zr 3.14 0.05 0.12; Zr -1.61 2.73 0.04; Zr -3.17 0.02 0.04; Zr 1.73 2.79 0.00; Zr -1.55 -2.89 0.00"}, "the highest saddle, in r²SCAN": {"on a hop in which": "the guest moves 3.43 Å", "guest's nearest atoms' distances, Å": {"Zr": [2.63, 2.82, 2.95, 3.02, 3.28, 3.29]}, "guest's moment, μB": 0.0, "relaxation volume, Å³": -17.6, "atoms around the guest (x y z from it, Å)": "Zr 0.01 2.63 0.13; Zr 0.01 -1.30 -2.51; Zr 0.01 -1.26 2.67; Zr 0.00 -3.02 0.10; Zr -1.61 1.55 -2.41; Zr 1.63 1.54 -2.41; Zr -1.62 1.57 2.65; Zr 1.63 1.57 2.65"}, "path": {"about": "Energies here are r²SCAN's with the quicker settings, over form A, which is the lowest with the final ones. These hops can be repeated without end, and each round advances the guest by 2.81 Å along [1 2 0] on average.", "forms": {"A": {"energy, eV": 0.0, "form": "The guest is on a site of Zr, 0.07 Å from its centre. Empty site: Zr (3.2 Å from the guest)."}, "B": {"energy, eV": 0.08, "form": "The guest is on a site of Zr, 0.1 Å from its centre. Empty site: Zr (3.3 Å from the guest)."}}, "hops": [{"from": "A", "to": "B", "in which": "an atom of Zr moves 2.83 Å", "top, eV": 0.34}, {"from": "B", "to": "B", "in which": "the guest moves 3.43 Å", "top, eV": 0.88}, {"from": "B", "to": "B", "in which": "an atom of Zr moves 2.75 Å", "top, eV": 0.35}, {"from": "B", "to": "A", "in which": "an atom of Zr moves 2.83 Å", "top, eV": 0.34}]}, "run_times": ["r²SCAN relaxation of the perfect supercell, in our DFT code (96 atoms): 91 s on 16 vCPUs (AMD EPYC).", "r²SCAN single points at the full cutoff, on the fine mesh with a search for lower electronic states, and on the coarse mesh, in our DFT code, 2 runs (95 to 96 atoms): 557 to 639 s each on 16 vCPUs (AMD EPYC).", "single points in PBEsol, RPBE, optB86b-vdW, in our DFT code, 2 runs (95 to 96 atoms): 147 to 154 s each on 8 vCPUs (AMD EPYC).", "relaxations of a reference crystal or molecule in each functional, in our DFT code, 4 runs (1 to 2 atoms): 6 to 13 s each on 8 vCPUs (AMD EPYC, Intel Xeon).", "a search for forms and paths with the learned potential PET-MAD-S 1.6, which only proposes structures (95 atoms): 610 s on 8 vCPUs (Intel Xeon).", "a stretch of the search for the lowest path, which is many r²SCAN relaxations and elastic bands, in our DFT code (95 atoms): 175 s on one H100.", "r²SCAN single points at the full cutoff, on the fine mesh with a search for lower electronic states, and on the coarse mesh, in our DFT code, 5 runs (95 to 96 atoms): 37 to 71 s each on one H100.", "single points in PBEsol, RPBE, optB86b-vdW, in our DFT code, 2 runs (95 to 96 atoms): 11 to 40 s each on one H100.", "a search for single sites' forms with the learned potential PET-MAD-S 1.6, which only proposes structures, 2 runs (95 to 96 atoms): 74 to 129 s each on 4 vCPUs (AMD EPYC).", "r²SCAN relaxations of one site, in our DFT code, 2 runs (95 to 96 atoms): 86 to 196 s each on 8 vCPUs (AMD EPYC, AMD EPYC 9755)."]}